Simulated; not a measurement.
{"formula": "In2TeO6", "space_group": "P321", "property": "relaxed structure and formation energy", "method": {"name": "r²SCAN", "program": "dft", "known_error": "On oxides and halides in our tests, it missed measured formation enthalpies by 0.07 eV per atom and volumes by 1% on average. Its competing phases and elements may have used any of our builds. Put on one zero, their energies agreed within 0.13 meV per atom in nine of ten, but about one magnetic run in fifty ended in another state."}, "notes": ["A learned potential took the relaxation's first steps, and DFT finished it. No distortion of lower symmetry was looked for, except any that an order of spins or orbitals brings, so the crystal may be unstable against one.", "The values with spin–orbit coupling rest on a further run, with no atom moved. All the others leave it out.", "The hull is built from a list of measured and predicted phases of these elements, in the same method. Most of those were relaxed by a learned potential and then loosely by DFT, which in a few left the potential's cell as it was.", "A label such as In1 counts that element's sites, in the structure's order.", "The gap of an oxide of Zn, Cd, In or tetravalent Sn in r²SCAN is often half the real one."], "values": {"formation_energy_eV_per_atom": -1.582, "energy_above_hull_meV_per_atom": 0, "cohesive_energy_eV_per_atom": 4.26, "band_gap_eV": 2.05, "gap_is_direct": false, "least_direct_gap_eV": 2.06, "density_g_per_cm3": 6.76, "volume_Å3_per_atom": 12.37, "magnetic_order": "none", "formation_energy_with_spin_orbit_eV_per_atom": -1.572, "band_gap_with_spin_orbit_eV": 2.05, "least_direct_gap_with_spin_orbit_eV": 2.07, "dimensions_of_bonding": 3, "is_polar": false, "nearest_neighbours_Å": {"Te–O": 1.92, "In–O": 2.11}, "neighbours": {"In1": "6 O (2 at 2.14, 2 at 2.20 and 2 at 2.23 Å) [InO₆ octahedron, angles 68 to 100°]", "In2": "6 O (2 at 2.11, 2 at 2.16 and 2 at 2.21 Å) [InO₆ octahedron, angles 74 to 103°]", "Te1 and Te2": "6 O at 1.92 to 1.93 Å [TeO₆ octahedron, angles 82 to 94°]", "O1, O2 and O3": "1 Te at 1.92 to 1.93 Å and 2 In at 2.11 to 2.23 Å"}, "shortest_distances_of_other_pairs_Å": {"In–In": 3.86}, "lowest_mixture_of_other_formulas": [{"formula": "In6TeO12", "space_group": "R-3", "share_of_atoms": 0.704, "formation_energy_eV_per_atom": -1.719, "structure_is_from": "the Materials Project"}, {"formula": "TeO3", "space_group": "R-3c", "share_of_atoms": 0.296, "formation_energy_eV_per_atom": -0.932, "structure_is_from": "the Materials Project"}], "energy_above_that_mixture_meV_per_atom": -96}, "structure": {"cell": {"a": 8.923, "c": 4.845}, "sites": [["In", "3e", 0.3698, 0, 0], ["In", "3f", 0.7065, 0, 0.5], ["Te", "1a", 0, 0, 0], ["Te", "2d", "1/3", "2/3", 0.4913], ["O", "6g", 0.0864, 0.2059, 0.2194], ["O", "6g", 0.1285, 0.5887, 0.2677], ["O", "6g", 0.2206, 0.46, 0.7148]], "relaxed_in": "r²SCAN", "before_relaxation": {"source": "a calculated one from the Materials Project", "space_group": "P321", "cell": {"a": 8.924, "c": 4.846}, "sites": [["In", "3e", 0.3703, 0, 0], ["In", "3f", 0.7068, 0, 0.5], ["Te", "1a", 0, 0, 0], ["Te", "2d", "1/3", "2/3", 0.4904], ["O", "6g", 0.0862, 0.2055, 0.219], ["O", "6g", 0.129, 0.5895, 0.2671], ["O", "6g", 0.2204, 0.4604, 0.7137]]}}, "notes_on_the_results": {"notes": ["Through its 6 O, In1 shares an edge with 1 Te, and corners with 6 In (In–O–In 125 to 126°) and 4 Te. Through its 6 O, In2 shares edges with 2 Te, and corners with 6 In (In–O–In 125 to 126°) and 2 Te. Through its 6 O, each Te shares edges with 3 In, and corners with 6 In.", "The formation energy is relative to tetragonal In, trigonal Te and O₂ molecules.", "An estimate puts this formula's other structure higher. It rests on a stored DFT result in the DFT code's r²SCAN+rVV10, shifted by a fit to the scale of the DFT code's r²SCAN. Only the shift depends on a structure that a learned potential relaxed. The nearest is in space group P4_2/mnm, and is estimated to lie about 20 meV per atom higher.", "The relaxed crystal is itself among the listed phases, one from the Materials Project, and the Materials Project or the COD lists a sample in its space group.", "No moments survive from a start with parallel spins.", "The band gap is indirect, from a point near k = (0, 0, 0.27) to Γ. The least direct gap lies at Γ. Here k is in the reciprocal axes of the conventional cell."]}, "run_times": {"relaxation_and_ground_state": ["r²SCAN single point, 3 runs (27 atoms): from 30 s (36 k-points) to 96 s (36 k-points, spin-polarised) on 4 vCPUs (Intel Xeon), summing to 3.1 min.", "r²SCAN relaxation (27 atoms, 36 k-points, 4 steps): 16 s on 4 vCPUs (AMD EPYC 9R45).", "r²SCAN single point with band energies, 3 runs (27 atoms, 36 k-points): from 21 s (bands at 6 k-points) to 81 s (bands at 55 k-points) on 4 vCPUs (Intel Xeon), summing to 2.3 min.", "r²SCAN+SOC single point with band energies (27 atoms, 36 k-points, bands at 9 k-points): 4 s on one H100 GPU.", "Together these used 23 vCPU-minutes and 4 s of an H100."]}}